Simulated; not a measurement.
{"formula": "VMnRu2", "space_group": "P4/mmm", "property": "electric field gradients and quadrupole couplings", "method": {"name": "r²SCAN", "program": "dft", "known_error": "In our tests on 74 crystals, none a known magnet or with a U, 83 quadrupole couplings lay typically 10% from the measured ones, but small ones can be far off, and in four salts with nearly degenerate d orbitals Fe's Mössbauer splittings were mostly 1.6 to 3 times too large."}, "notes": ["The gradients are for atoms at rest. Vzz is the tensor's principal value of largest size. A coupling is the size of eQVzz/h, for the isotope's tabulated quadrupole moment Q (Stone, IAEA, INDC(NDS)-0833, 2021).", "The gradients are those of the magnetic state, whose order, uneven filling of the orbitals or slight distortion can give a site a gradient or an asymmetry that the structure's symmetry forbids. Where it makes a site's atoms differ, the largest is given. An NQR line leaves out the hyperfine field of that order, which would split it.", "The remaining notes are on the crystal's structure and ground state.", "A non-collinear magnetic order, of which none was calculated, may be lower.", "r²SCAN can give a metal moments that are too large, or that the real one lacks, and can choose the wrong order."], "caution": "Some of these results are doubtful; see the notes after them.", "values": {"sites": {"V": {"Vzz_1e21_V_per_m2": 0.9, "asymmetry": 0.08, "Vzz_axis": "along c", "isotope": "51V", "quadrupole_coupling_size_MHz": 1.13, "highest_NQR_line_MHz": 0.243}, "Mn": {"Vzz_1e21_V_per_m2": 1.23, "asymmetry": 0.21, "isotope": "55Mn", "quadrupole_coupling_size_MHz": 9.79, "highest_NQR_line_MHz": 2.91}, "Ru": {"Vzz_1e21_V_per_m2": -2.31, "asymmetry": 0.42, "isotope": "101Ru", "quadrupole_coupling_size_MHz": 25.7, "highest_NQR_line_MHz": 7.46}}}, "structure": {"cell": {"a": 3.003, "c": 6.016}, "sites": [["V", "1a", 0, 0, 0], ["Mn", "1b", 0, 0, 0.5], ["Ru", "2h", 0.5, 0.5, 0.2376]], "relaxed_in": "r²SCAN", "starting_structure": "a calculated one from the Open Quantum Materials Database"}, "ground_state": {"method": "r²SCAN", "program": "dft", "energy_above_hull_meV_per_atom": 0, "magnetic_order": "antiferromagnetic"}, "notes_on_the_results": {"notes": ["By Löwdin's projections, V's d orbitals hold 3.79 electrons, and dxy + dx²−y² − (dxz + dyz)/2 − dz² is +0.07, with z along the axis of Vzz. These counts move charge from anions to cations, so they compare only between sites with like neighbours, and to about 0.03 electron. A positive imbalance makes Vzz more positive, but uneven p orbitals, which aren't counted, often outweigh it.", "At Mn and Ru, a coarser mesh of k-points may change the gradient by up to a quarter, or by 0.04 × 10²¹ V/m² where it is small.", "The remaining notes are on the crystal's structure and ground state.", "In its magnetic order, a distortion shifts atoms by up to 0.01 Å, which is averaged out in the structure that is given."]}, "run_times": {"this_property": ["r²SCAN single point with electric field gradients, 2 runs (16 atoms, spin-polarised): 31 s (384 k-points) and 73 s (864 k-points) on 16 vCPUs (Intel Xeon).", "r²SCAN single point (16 atoms, 1,024 k-points, spin-polarised): 1.7 min on 16 vCPUs (Intel Xeon).", "Together these used 55 vCPU-minutes."]}}